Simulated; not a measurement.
{"formula": "EuAlH5", "space_group": "P2_12_12_1", "property": "band gap", "method": {"name": "HSE06, without phonons or spin–orbit coupling", "program": "our DFT code", "known_error": "In our tests on three rock-salt chalcogenides of divalent europium, HSE06's gap was 1 to 1.5 eV narrower than the measured one, and we have no test on its other compounds."}, "notes": ["The least direct gap is taken within one spin.", "With divalent europium this gap depends on the code: VASP's is usually about 0.3 eV narrower than our DFT code's.", "HSE06's band edges were sought on its k-mesh, at points where the ground state's bands lie at or near their edges, and where its own levels pointed to a narrower gap. So a place that symmetry doesn't fix is usually taken from those bands, and is only rough.", "HSE06 with spin–orbit coupling isn't set up here for magnets.", "Coordinates of k are in the reciprocal axes of the conventional cell.", "The remaining notes are on the crystal's structure and ground state.", "r²SCAN can make the volume of a compound of divalent Eu 5% too small.", "r²SCAN puts europium's filled 4f states too high, so the real gap may be much wider than r²SCAN's.", "r²SCAN can choose the wrong magnetic order, or give one to a crystal that really has none."], "caution": "The crystal's structure or ground state is in some doubt; see the notes after the results.", "structure": {"cell": {"a": 4.404, "b": 5.088, "c": 12.444}, "sites": [["Eu", "4a", 0.2115, 0.1396, 0.3408], ["Al", "4a", 0.1809, 0.1259, 0.0847], ["H", "4a", 0.02, 0.8859, 0.011], ["H", "4a", 0.0193, 0.8704, 0.4925], ["H", "4a", 0.125, 0.628, 0.3271], ["H", "4a", 0.1688, 0.1014, 0.6717], ["H", "4a", 0.1889, 0.6174, 0.6608]], "relaxed_in": "r²SCAN", "starting_structure": "a guess, made by putting other elements into another crystal's structure, and relaxing or resizing it with learned potentials"}, "values": {"band_gap_eV": 2.23, "gap_type": "indirect", "valence_top_at": "zone-boundary point k = (0, 0, 0.5)", "conduction_bottom_at": "near k = (0, 0.35, 0)", "least_direct_gap_eV": 2.3, "least_direct_gap_at": "near k = (0, 0.38, 0)", "band_gap_with_spin_orbit_eV": null}, "ground_state": {"method": "r²SCAN", "program": "our DFT code", "energy_above_hull_meV_per_atom": 0, "band_gap_eV": 0.61, "magnetic_order": "ferromagnetic"}, "notes_on_the_results": {"notes": ["Both edges belong to the majority spin.", "The remaining notes are on the crystal's structure and ground state.", "Learned potentials relaxed some other structures of this formula and put them higher, and DFT didn't calculate them, so one may still be lower."]}, "run_times": {"this_property": ["Our DFT code, HSE06 single point with band energies (28 atoms, 24 k-points, bands at 7 k-points, spin-polarised): 41 s on 16 vCPUs (AMD EPYC)."]}}